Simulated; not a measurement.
{"formula": "Na2CuFeF7", "space_group": "C2/c", "property": "magnetic ordering temperature, exchange couplings and magnons", "method": {"name": "r²SCAN+U (U = 3 eV on Cu and 2.5 eV on Fe) fit to collinear orders' energies, with a classical Monte Carlo", "program": "The DFT code and UppASD 6.0.2", "known_error": "On oxides and fluorides with a U it was mostly too low, and came within a quarter of the measured ordering temperature for 7 of 9 in our first test but only 1 of 11 in a second, where it gave 0.1 to 2 times the measured one, and it was far too high for a ferromagnetic iodide."}, "notes": ["These values belong to the calculated collinear order, which may well not be the real one, and another order would have others.", "The couplings are from the energies of collinear orders, with the relaxed crystal held. 12 runs were made, in cells of up to 88 atoms. The k-meshes have 12 to 24 points.", "The Curie–Weiss temperature is much rougher than an ordering temperature, and can have the wrong sign where couplings compete.", "With a U the couplings and magnons may still be too strong. Classical spins order too low, which can hide that in the temperature.", "An element's sites are numbered as they come in the structure.", "The remaining notes are on the crystal's structure and ground state.", "In our tests on five chlorides and bromides, the gap in r²SCAN with a U was up to 1.5 eV too narrow. We have tested no fluoride, whose gap may be several eV too narrow.", "r²SCAN+U can choose the wrong magnetic order, or give one to a crystal that really has none.", "Where Cu is beyond divalent, the gap and the moments can be false: r²SCAN with a U gave both to LaCuO₃, whose films are paramagnetic metals (Wang et al., arXiv:2504.07369, 2025)."], "caution": "The crystal's structure or ground state is in some doubt; see the notes after the results.", "structure": {"cell": {"a": 12.501, "b": 7.293, "c": 12.89, "beta": 110.26}, "sites": [["Na", "4a", 0, 0, 0], ["Na", "4e", 0, 0.2332, 0.25], ["Na", "8f", 0.2479, 0.4588, 0.2501], ["Cu", "4b", 0, 0.5, 0], ["Cu", "4c", 0.25, 0.25, 0], ["Fe", "4d", 0.25, 0.25, 0.5], ["Fe", "4e", 0, 0.7585, 0.25], ["F", "8f", 0.0476, 0.047, 0.6738], ["F", "8f", 0.0542, 0.4349, 0.6792], ["F", "8f", 0.0896, 0.3113, 0.4611], ["F", "8f", 0.1218, 0.3308, 0.049], ["F", "8f", 0.1581, 0.2319, 0.8504], ["F", "8f", 0.2039, 0.0136, 0.5366], ["F", "8f", 0.2094, 0.1981, 0.3418]], "relaxed_in": "r²SCAN+U (U = 3 eV on Cu and 2.5 eV on Fe)", "starting_structure": "a measured one from the Crystallography Open Database"}, "values": {"curie_temperature_K": null}, "ground_state": {"method": "r²SCAN+U", "program": "dft", "energy_above_hull_meV_per_atom": 7, "magnetic_order": "ferrimagnetic", "kind_of_order_is_decided_in_this_method": false}, "notes_on_the_results": {"notes": ["Without a U, this fit gave KCuF₃ five times its measured temperature, so with spins on Cu none of the figures below is given as a value.", "They are fitted to E = −Σ J e·e over pairs of unit vectors, so a positive J favours parallel spins. There are 7 couplings, out to 5.2 Å, which take in those of longer bonds. Of the couplings, 1 is too small to tell from none, and taken as none. The fit misses the energies by 0.06 meV per spin, where those energies span 28 meV per spin. The spins are Cu1 1.0, Cu2 1.0, Fe1 5.0 and Fe2 5.0 μB, by the orders' net moments. One of the orders lies 4.2 meV per spin below the calculated order.", "The chief couplings in meV, each with the first atom's number of such neighbours and how their spins lie: Cu1–Cu2 −3.4 (2 at 3.62 Å, parallel); Cu1–Fe1 −9.2 (2 at 3.62 Å, opposed); Cu2–Fe2 −14.4 (2 at 3.63 Å, opposed); Cu2–Fe1 −0.29 (2 at 3.65 Å, opposed); Cu1–Fe2 +0.46 (2 at 3.73 Å, opposed); Fe1–Fe2 −0.6 (2 at 5.19 Å, parallel).", "All of one atom's couplings add up to: Cu1 +10.6, Cu2 +22.7, Fe1 +17.6, Fe2 +26.6 meV. In such a sum each counts as positive where it favours this order. In the model, parallel spins lie 23 meV per spin above this order, with the structure held.", "Cooled in UppASD, the model ends in another collinear order, 4.2 meV per spin below this order. That gain is 30.2% of the cooled state's energy. In that state the Cu1–Cu2 pairs at 3.62 Å that are parallel in this order have a mean cosine of −1.00, and the Fe1–Fe2 pairs at 5.19 Å that are parallel in this order have a mean cosine of −1.00.", "In a classical Monte Carlo (UppASD) the cooled state orders at 50 K, against 118 K in mean field. That state isn't the collinear order that was calculated. The Curie–Weiss temperature is −41 K for these classical spins. In a ferrimagnet the Curie–Weiss temperature describes only the susceptibility far above the transition, and says little about the transition itself.", "With the same couplings, quantum spins that all had one S would have mean-field and Curie–Weiss temperatures (S + 1)/S times as large as these classical ones. But the model's moments differ in size, and if the real spins do too, no such factor holds.", "The remaining notes are on the crystal's structure and ground state.", "The magnetic order is undecided, since the lowest states are too close to rank with confidence.", "The gap depends on the order: in r²SCAN+U and on the same k-points, another state, with opposed spins and no net moment, has a gap that is 0.11 eV wider."]}, "run_times": {"this_property": ["r²SCAN+U single point, 12 runs (spin-polarised): from 18 s (44 atoms, 24 k-points) to 70 s (88 atoms, 12 k-points) on 16 vCPUs (AMD EPYC), summing to 6.8 min.", "UppASD, classical Heisenberg Monte Carlo temperature scan with the model's ground state (8 spins and 24 couplings per cell, supercells of some thousands of spins): 30 s on 16 vCPUs (AMD EPYC).", "Together these used 1.9 vCPU-hours."]}}